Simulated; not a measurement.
{"formula": "Ga3AsTe2Se", "space_group": "Cm", "property": "refractive index and optical absorption", "method": {"name": "r²SCAN+rVV10 by independent particles, moved to HSE06's gap, without excitons, local fields, phonons or spin–orbit coupling", "program": "dft", "known_error": "In our tests on 54 crystals with direct gaps over 1.2 eV, it missed the refractive index measured below the gap by 3% on average, while Abbe numbers were about a quarter too high, and absorption near the edge was often only half the measured."}, "notes": ["If p, d or f levels of Te form a band edge, spin–orbit coupling mixes them, which can shrink the spread between polarisations.", "The onsets share the error of HSE06's gap. In our tests on 150 semiconductors to which it gave 1 to 4 eV, HSE06 missed the measured gap by 0.3 eV on average, and was up to about 1 eV too narrow in ionic ones.", "The remaining notes are on the crystal's structure and ground state.", "Without spin–orbit coupling, a narrow gap in r²SCAN+rVV10 of a compound of Sb, Te, Hg or Tl can be too wide as well as too narrow."], "caution": "Some of these results are doubtful; see the notes after them.", "values": {"refractive_index_at_long_wavelengths": 3.02, "electronic_permittivity": 9.13, "refractive_index_at_589_nm": 3.52, "refractive_index_at_589_nm_by_polarisation": {"at 48° from a": 3.5, "along b": 3.52, "at 39° from c": 3.54}, "birefringence_at_long_wavelengths": 0.048, "birefringence_at_589_nm": 0.045, "abbe_number": null, "onset_of_direct_absorption_at_1_per_μm_eV": 1.78, "onset_above_band_gap_eV": 0.39, "onset_of_direct_absorption_at_10_per_μm_eV": 2.54, "direct_absorption_at_589_nm_per_μm": 2.6, "efficiency_of_an_ideal_solar_cell_0.5_μm_thick_by_direct_absorption_percent": 23.0}, "structure": {"cell": {"a": 13.361, "b": 4.065, "c": 7.073, "beta": 99.12}, "sites": [["Ga", "2a", 0, 0, 0], ["Ga", "2a", 0.2358, 0, 0.7912], ["Ga", "2a", 0.4863, 0, 0.527], ["As", "2a", 0.4242, 0, 0.8335], ["Te", "2a", 0.6836, 0, 0.5537], ["Te", "2a", 0.9103, 0, 0.3132], ["Se", "2a", 0.1775, 0, 0.0867]], "relaxed_in": "r²SCAN+rVV10", "starting_structure": "a calculated one, made by putting other elements into a structure from the Materials Project or the Crystallography Open Database and relaxing it with the learned potential PET-OMat"}, "ground_state": {"method": "r²SCAN+rVV10", "program": "dft", "energy_above_hull_meV_per_atom": 17, "magnetic_order": "none"}, "notes_on_the_results": {"notes": ["Every transition is moved up by 0.45 eV, which makes the least direct gap 1.39 eV, as in HSE06. That is also its band gap.", "The transition across r²SCAN+rVV10's least direct gap, at Γ, is allowed: its Kane energy 2|p|²/m is 1.27 eV, as a mean over polarisations.", "Direct absorption that is under 1 per μm, but can still matter in a thick piece, begins at the least direct gap of 1.39 eV.", "Some polarisation reaches 1 per μm at 1.50 eV, and at 1.88 eV all of them do, a spread of 0.38 eV. The first polarisation lies along b and the last at 20° from a, 90° apart.", "Up to 8 eV, the mean ε₂, smoothed, has a peak of 15 at 4.5 eV.", "Light of 589 nm lies above the direct gap, so the index there is the real part of a complex one, which we haven't tested and which can change fast with the wavelength. The mean index rises by 0.4037 from 656 to 486 nm, for an Abbe number of 6.3, which doesn't count, since the crystal absorbs at or near those wavelengths.", "Sunlight (AM1.5G) offers 33.2 mA/cm² above the band gap of 1.39 eV, of which a film 500 nm thick on a mirror, with no reflection at its front, absorbs 23.0. With only the radiative loss of a perfect absorber with that gap, a film's efficiency would be 23.0%.", "Spin–orbit coupling, which is left out, narrows the least direct gap by 0.11 eV, and may move the onsets by as much."]}, "run_times": {"this_property": ["HSE06 single point with band energies (7 atoms, 80 k-points, bands at 1 k-point): 44 s on 16 vCPUs (AMD EPYC).", "r²SCAN+rVV10 single point with independent-particle optics, 2 runs (7 atoms, 200 k-points): 54 s (1 k-point for the optics, 12 empty bands) and 9.6 min (35 empty bands) on 4 vCPUs (AMD EPYC).", "Together these used 54 vCPU-minutes."]}}